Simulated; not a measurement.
{"formula": "Ba2ZnP2", "space_group": "Cmc2_1", "property": "electronic permittivity and Born charges", "method": {"name": "HSE06 perturbation theory, with the ions held, on the structure from r²SCAN+rVV10", "program": "dft", "known_error": "In our tests of HSE06 on 19 crystals without moments, the electronic permittivity was typically 2% from the measured one, and at worst 35% too low."}, "notes": ["The indices and the reflectance, at normal incidence, hold well below the gap and above the vibrations, and the polarisability is by Clausius and Mossotti's relation. A single permittivity is a mean over directions, and the single index and the reflectance follow from the mean electronic permittivity. The principal indices are listed lowest first, and the birefringence is their spread.", "Tensors have x along a and y in the plane of a and b, and a Born tensor is that of the atom at its site's listed position, with a row for each direction of the field. An element's sites are numbered in the structure's order.", "The structure's stability wasn't tested in HSE06."], "caution": "Some of these results are doubtful; see the notes after them.", "structure": {"cell": {"a": 4.266, "b": 17.926, "c": 7.732}, "sites": [["Ba", "4a", 0, 0.0306, 0], ["Ba", "4a", 0, 0.2094, 0.3133], ["Zn", "4a", 0, 0.3827, 0.0971], ["P", "4a", 0, 0.1599, 0.7154], ["P", "4a", 0, 0.4253, 0.8046]], "relaxed_in": "r²SCAN+rVV10", "starting_structure": "a calculated one from the Open Quantum Materials Database"}, "values": {"electronic_permittivity": 8.06, "refractive_index": 2.84, "principal_refractive_indices": [2.76, 2.815, 2.937], "birefringence": 0.177, "reflectance_below_the_gap": 0.229, "electronic_polarisability_Å3_per_formula_unit": 24.8, "electronic_permittivity_tensor": [[8.62, 0, 0], [0, 7.62, 0], [0, 0, 7.92]], "born_charges_e": [{"site": "Ba1", "mean": 2.38, "tensor": [[2.36, 0, 0], [0, 2.07, 0.35], [0, 0.14, 2.72]]}, {"site": "Ba2", "mean": 2.61, "tensor": [[2.4, 0, 0], [0, 3.37, -0.68], [0, -0.9, 2.07]]}, {"site": "Zn", "mean": 1.66, "tensor": [[2.53, 0, 0], [0, 0.69, -0.57], [0, -0.33, 1.76]]}, {"site": "P1", "mean": -3.21, "tensor": [[-3.86, 0, 0], [0, -2.97, -0.2], [0, -0.12, -2.79]]}, {"site": "P2", "mean": -3.45, "tensor": [[-3.43, 0, 0], [0, -3.16, 0.7], [0, 0.07, -3.76]]}]}, "ground_state": {"method": "r²SCAN+rVV10", "program": "dft", "energy_above_hull_meV_per_atom": 31, "magnetic_order": "none"}, "notes_on_the_results": {"notes": ["Where the gap without exact exchange is narrow or closed, as it is here, HSE06's electronic permittivity can be far off.", "The remaining notes are on the crystal's structure and ground state.", "The crystal lies 31 meV per atom above another structure of this formula, one built by analogy with a form of Ba₂ZnAs₂, in space group Ibam.", "In r²SCAN+rVV10, a gap as narrow as this crystal's is often half the real one, or less."]}, "run_times": {"this_property": ["HSE06 single point (10 atoms, 36 k-points): 33 s on 16 vCPUs (Intel Xeon).", "HSE06 DFPT permittivity and Born charges with their ground state (10 atoms, 36 k-points, 288-point k-mesh for the field's response in a reduced basis, 504-point k-mesh for the sum of the electric susceptibility, 12-point k-mesh for the exact exchange in that response): 58 min on 32 vCPUs (Intel Xeon).", "Together these used 31 vCPU-hours."]}}